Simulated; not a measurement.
{"formula": "CaInF3", "space_group": "R3m", "property": "lattice thermal conductivity", "of": {"temperature_K": 600}, "method": {"name": "the phonons' Boltzmann equation with three-phonon, four-phonon and isotope scattering, and wave-like tunnelling between branches, on forces from r²SCAN", "program": "The DFT code, phono3py 4.13 and FourPhonon 1.3, with our own scripts for the force constants", "known_error": "In our tests near 300 K, some in PBEsol, crystals that were too anharmonic for this method or had imaginary modes came out at 0.3 to 4 times the measured value."}, "notes": ["The crystal is taken as perfectly ordered, and any mixing of its elements on one kind of site, as in a solid solution, would usually lower the conductivity, and greatly if their masses differ widely.", "Wavevectors q are in the reciprocal axes of the conventional cell.", "The remaining notes are on the crystal's structure and ground state.", "The gap of a halide in r²SCAN is typically 25 to 35% too narrow, by our tests."], "caution": "Some of these results are doubtful; see the notes after them.", "values": {"conductivity_W_per_m_K": null}, "structure": {"cell": {"a": 6.429, "c": 7.362}, "sites": [["Ca", "3a", 0, 0, 0], ["In", "3a", 0, 0, 0.4591], ["F", "9b", 0.188, 0.812, 0.8898]], "relaxed_in": "r²SCAN", "starting_structure": "a calculated one from the Alexandria database"}, "ground_state": {"method": "r²SCAN", "program": "dft", "energy_above_hull_meV_per_atom": 104, "magnetic_order": "none"}, "notes_on_the_results": {"notes": ["The conductivity isn't settled, since in displacements as large as thermal motion's at 600 K the cubic forces are 39.9% of the harmonic ones, and we trust force constants of the lattice at rest only up to 30%. The fitted force constants give no imaginary phonon.", "Its phonons' widths are on average 16.5% of their frequencies, counting none as over 100%, where we trust this perturbation theory only up to 8%. Without four-phonon scattering, whose calculated rates are unsure once they are so high, the mean width would be 10.6%. The solution itself came to 1.09 W/(m K), as a mean over directions. That and the figures below may be far off, and count as no values. In our tests, crystals that were too anharmonic mostly came out at 0.4 to 0.9 times their measured conductivities, but CuI at 4 times. The force constants were fitted to the forces in 166 randomly displaced supercells, with Born charges found by perturbation theory with r²SCAN.", "By direction, the solution came to 1.09 W/(m K) in the plane of a and b, and 1.08 along c.", "The heat capacity is 2.30 MJ/(m³ K). In displacements as large as classical thermal motion's, the cubic forces are 40% of the harmonic ones. The strongest bonds set that figure, which says little of a loosely held atom. Over all the modes, most of which carry little heat, the phonons' widths are on average 16.5% of their frequencies, and would be 10.6% without four-phonon scattering. Four-phonon collisions make 21% of the scattering of those that carry the heat.", "Half of the heat is carried by phonons below 37 cm⁻¹, and nine tenths below 216, in a spectrum that reaches 436. Half is carried by free paths of over 9.2 nm, in modes that hold 0.74% of the heat capacity. Half is carried by phonons that are faster than 2.0 km/s, and half by those that live longer than 4.5 ps. These medians follow whichever modes still carry the heat, so more scattering can raise them.", "By frequency, in steps of 50 cm⁻¹ from zero, the shares of the heat are 66, 13, 4, 3, 8 and 3%, with 3% above 300. By branch, counted from the lowest at each wavevector, the first 6 carry 24, 27, 26, 1, 3 and 1%, and the other 9 together 17%.", "These are the 8 modes with the largest shares of the heat on this mesh of 3,267 wavevectors, each with its number of equivalent wavevectors, its frequency, speed and lifetime, and their joint share: branch 3 at q = (1/11, 0, 0), ×6, 24 cm⁻¹, 4.2 km/s, 15 ps, 5.4%; branch 3 at q = (0, 1/11, 1/9), ×6, 30 cm⁻¹, 3.8 km/s, 11 ps, 2.9%; branch 2 at q = (1/11, 0, 0), ×6, 13 cm⁻¹, 2.4 km/s, 23 ps, 2.9%; branch 3 at q = (0, 0, 1/9), ×2, 16 cm⁻¹, 3.1 km/s, 41 ps, 2.9%; branch 1 at q = (1/11, 0, 0), ×6, 11 cm⁻¹, 2.1 km/s, 27 ps, 2.5%; branch 1 at q = (1/11, 0, 1/9), ×6, 14 cm⁻¹, 1.9 km/s, 35 ps, 2.3%; branch 3 at q = (1/11, 0, 1/9), ×6, 31 cm⁻¹, 3.8 km/s, 7.2 ps, 1.9%; branch 2 at q = (1/11, 0, 1/9), ×6, 15 cm⁻¹, 2.0 km/s, 26 ps, 1.8%. The modes nearest Γ also stand for the longer waves that the mesh misses, so their shares, and those of the lowest frequencies, depend on the mesh. The four-phonon rates are sampled at random, so the lifetime and share of a mode that is scattered mostly that way can be far off.", "It would be 20% higher without four-phonon scattering, the same with one isotope of each element, and the same by relaxation times. Tunnelling between modes gives 33% of it, or 0.35 W/(m K), which is left out of the shares of the heat above. Our own correction for the longest sound waves, which phono3py's mesh samples poorly, gives 8% of the conductivity. In grains of 100 nm, whose walls scatter every phonon, it is 0.97 W/(m K), or 89% as much. That includes 0.35 W/(m K) of tunnelling, which was calculated again with the walls' scattering added to the modes' widths. Of the heat in those grains, tunnelling aside, half is carried below 43 cm⁻¹ and nine tenths below 225, and the lowest three branches carry 73%. With tunnelling, the conductivity within such a grain is 0.98 W/(m K) along a, 0.98 along b and 0.94 along c. Tunnelling isn't calculated again for the mean values without four-phonon scattering and with one isotope of each element, but is held at 0.35 W/(m K).", "By the fitted force constants, the lowest optical mode at Γ is 99 cm⁻¹, moving the atoms mostly perpendicular to c, with 43% of its kinetic energy on In, 40% on F and 17% on Ca; and the lowest mode of the waves that double the cell, at q = (0, 1/2, 1), is 47 cm⁻¹, moving the atoms mostly perpendicular to c, with 86% of its kinetic energy on In and 11% on F. A mode can be low because its atoms are heavy, so these shares needn't show which atom is held most loosely.", "At 600 K its phonons are strongly damped. Heat then also shifts their frequencies, which is left out, and can change the value by a third or more.", "A separate calculation of its harmonic spectrum, by frozen waves, found no imaginary mode at its own wavevectors."]}, "run_times": {"this_property": ["Drawing of randomly displaced supercells: 1 s on 4 vCPUs (AMD EPYC).", "r²SCAN single point, 170 runs: from 5 s (20 atoms, 2×2×2 k-mesh) to 22 s (30 atoms, 18 k-points) on 4 vCPUs, summing to 32 min.", "r²SCAN DFPT permittivity and Born charges with their ground state (5 atoms, 108 k-points, further k-points of its own for the field's response): 12 s on 4 vCPUs (AMD EPYC).", "phono3py and FourPhonon, phonon Boltzmann transport with three-phonon scattering and randomly sampled four-phonon processes, after a fit of force constants to given forces (5 atoms, 3,267 three-phonon q-points): 4.3 min on 16 vCPUs (AMD EPYC).", "Together these used 3.3 vCPU-hours."]}}